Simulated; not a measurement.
{"formula": "ScZrIn", "space_group": "P6_3/mmc", "property": "surface energy and work function", "of": {"face": "(1 0 -1 0)", "termination": "ScIn, with 2 Zr at 1.44 Å beneath it as cut"}, "method": {"name": "r²SCAN on a slab", "program": "dft", "known_error": "In our r²SCAN tests on four faces of Fe and Ni, work functions were 0.25 to 1.0 eV too low, and Fe's mean surface energy matched measurement; other magnets' are untested."}, "notes": ["The slab was started in the crystal's magnetic order, and no other was tried at the face.", "The surface stress is rough: in our test on one face of a metal, it went from 0.8 to 1.9 N/m with the mesh and the thickness.", "The moments are sizes, for each element's outermost atoms, however deep those lie. Each is within a sphere whose radius is about 0.4 of its atom's shortest bond, so a change in that bond at the face changes the value by that alone.", "The cut breaks 12.7 Sc–In (2.92 Å), 12.7 Sc–Zr (3.27 Å) and 12.7 Zr–In (3.27 Å) bonds per nm², for the two new faces together.", "The slab is bare and stoichiometric. A learned potential (PET-OMat) chose its cut and starting positions, from which r²SCAN relaxed it. A reconstruction may have been missed, and no other thickness was tried.", "The remaining notes are on the crystal's structure and ground state.", "r²SCAN can give a metal moments that are too large, or that the real one lacks, and can choose the wrong order."], "caution": "Some of these results are doubtful; see the notes after them.", "structure": {"cell": {"a": 5.029, "c": 6.224}, "sites": [["Sc", "2c", "1/3", "2/3", 0.25], ["Zr", "2a", 0, 0, 0], ["In", "2d", "1/3", "2/3", 0.75]], "relaxed_in": "r²SCAN", "starting_structure": "a calculated one from the Alexandria database", "slab": {"atoms": 24, "thickness_A": 17.3, "surface_cell": {"a": 5.07, "b": 6.22, "gamma": 90.0}}}, "values": {"surface_energy_J_per_m2": 1.5, "work_function_eV": 3.65, "tensile_surface_stress_averaged_over_directions_N_per_m": 2.6, "outer_atoms_move_out_from_slab_middle_A": {"In": -0.07, "Sc": 0.07}, "moment_within_spheres_of_topmost_atoms_μB": {"Zr": 0.51}, "their_moment_within_spheres_in_the_crystal_μB": {"Zr": 0.73}}, "ground_state": {"method": "r²SCAN", "program": "dft", "energy_above_hull_meV_per_atom": 1, "magnetic_order": "antiferromagnetic"}, "notes_on_the_results": {"notes": ["Those differ slightly, which adds to the error of any difference between the runs, and can by itself fail a check.", "The remaining notes are on the crystal's structure and ground state.", "A non-collinear magnetic order, of which none was calculated, is likely to be lower.", "In its magnetic order, a distortion strains the crystal by up to 0.8%, which is averaged out in the structure that is given."]}, "run_times": {"this_property": ["The learned potential PET-OMat, first guess at the structure, which DFT may not use (12 atoms): 9 s on 4 vCPUs (AMD EPYC).", "The learned potential PET-OMat, screening and relaxations of candidate slabs, 3 runs (at most 96 atoms): from 38 s (1 face) to 3.8 min (13 faces) on 16 vCPUs, summing to 5.1 min.", "r²SCAN relaxation in a fixed cell, with its SCF unconverged (36 atoms, 30 k-points, spin-polarised, cell with vacuum): 40 min on 16 vCPUs (Intel Xeon).", "r²SCAN relaxation in a fixed cell (36 atoms, 30 k-points, spin-polarised, cell with vacuum, 4 steps): 60 min on 32 vCPUs (Intel Xeon).", "r²SCAN single point, 8 runs (spin-polarised): from 59 s (12 atoms, 792 k-points) to 7.1 min (36 atoms, 63 k-points, cell with vacuum) on 16 vCPUs (Intel Xeon), summing to 21 min.", "r²SCAN relaxation in a fixed cell, 4 runs (spin-polarised, cell with vacuum, 5 steps): from 2.7 min (24 atoms, 40 k-points) to 8.3 min (48 atoms, 24 k-points) on 16 vCPUs (Intel Xeon), summing to 20 min.", "r²SCAN single point, with its SCF unconverged (48 atoms, 54 k-points, spin-polarised, cell with vacuum): 74 min on 16 vCPUs (Intel Xeon).", "r²SCAN single point (48 atoms, 54 k-points, spin-polarised, cell with vacuum): 94 min on 32 vCPUs (Intel Xeon).", "Together these used 125 vCPU-hours.", "These runs were for 5 cuts of its faces together."]}}